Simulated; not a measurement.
{"formula": "Fe3Al2Si3", "space_group": "P-1", "property": "point defect", "of": {"defect": "Sb on Si's site", "site": ["Si", "2i", 0.4582, 0.587, 0.6521]}, "method": {"name": "HSE06 supercell at one k-point, with the atoms held where r²SCAN left them after a search in PBEsol, and corrected for its size", "program": "VASP 6.6.1, with our DFT code for the band gap and the permittivities, and pydefect 0.10.1 for the correction", "known_error": "Twenty donors' levels were 0.13 eV from measured ones on average, but the eight deeper than 0.1 eV were 0.3 off and the worst 1.2."}, "notes": ["Charges from +3 to −1 were calculated, in a supercell of 80 atoms whose images lie 9.9 Å apart. There, at one mean-value k-point, away from Γ, VASP relaxed 15 defect structures with PBEsol, and then, with r²SCAN, the best at each charge that the defect held. A relaxation stops, often at its first step in the second functional, once it is predicted to gain under 4 meV more in the first or 8 meV in the second, and that gain is counted. One that runs out of steps may have up to 50 meV left. The size correction (after Kumagai and Oba) uses a static permittivity of 37 to 49 by axis, from our DFT code's perturbation theory with r²SCAN. That functional gives this crystal a direct gap of only 0.43 eV, so the permittivity is a rough one, from a coarse k-mesh that avoids the points of high symmetry. Of three sites it is on the one that is lowest at a charge of +1, by 0.67 and 0.87 eV in PBEsol. Its other charges were started only there, and on another site its levels may differ.", "HSE06 may make the gap of a non-magnetic compound of Fe far too wide, as it does pyrite's by over 1 eV, so levels may lie nearer one edge or both than is given.", "The remaining notes are on the crystal's structure and ground state.", "In an intermetallic compound, boride, carbide or silicide of a transition metal, the gap in r²SCAN can be too wide as well as too narrow."], "caution": "Some of these results are doubtful; see the notes after them.", "structure": {"cell": {"a": 4.561, "b": 6.27, "c": 7.392, "alpha": 101.84, "beta": 106.79, "gamma": 100.59}, "sites": [["Fe", "2i", 0.0392, 0.2913, 0.4143], ["Fe", "2i", 0.1345, 0.3181, 0.0569], ["Fe", "2i", 0.3645, 0.028, 0.2328], ["Al", "2i", 0.0505, 0.6443, 0.272], ["Al", "2i", 0.4135, 0.6749, 0.0511], ["Si", "2i", 0.1802, 0.9771, 0.8876], ["Si", "2i", 0.2752, 0.0411, 0.5322], ["Si", "2i", 0.4582, 0.587, 0.6521]], "relaxed_in": "r²SCAN", "starting_structure": "a measured one from the Crystallography Open Database"}, "values": {"host_band_gap_eV": 1.0, "stable_charges": null, "transition_levels": null}, "ground_state": {"method": "r²SCAN", "program": "our DFT code", "energy_above_hull_meV_per_atom": 0, "magnetic_order": "none"}, "notes_on_the_results": {"notes": ["VASP then ran HSE06 on two of the defect's structures and on the perfect cell, with the atoms held. Those are the states that were stable in r²SCAN or might become so, and the hybrid hasn't tested any other charge. The valence-band top is the perfect cell's highest level, moved by r²SCAN's step from its k-point to the true top, and the gap of 1.0 eV is HSE06's by our DFT code.", "In a hybrid, at least one of this crystal's defects came out stable throughout the gap with its spin spread over many atoms. So the host's own atoms probably take moments in any cell that has spin, which then lies far too low beside those that were run without it. No charge or level here is settled.", "The defect seems to be neutral at every Fermi level, with no level found in the gap. No positive state was found to be stable in the gap. No negative state was found to be stable in the gap.", "Counting from the valence-band top, the study from r²SCAN's energies, in the same gap, has (+1/0) at 0.42 eV.", "At a charge of 0, with one unpaired electron, it has 5 Fe at 2.39 to 2.60 Å, 1 Si at 2.65 Å and 1 Al at 2.85 Å, where Si had 5 Fe at 2.28 to 2.50 Å, 1 Si at 2.46 Å and 1 Al at 2.77 Å.", "In our runs such a defect very seldom keeps an odd electron at every Fermi level, so another stable charge and its level may well have been missed. Only the nearest neighbours are listed, so longer bonds may be left out."]}, "run_times": {"this_property": ["Our DFT code, r²SCAN single point (16 atoms, 60 k-points): 6 s on 4 vCPUs (AMD EPYC).", "Our DFT code, HSE06 single point with band energies (16 atoms, 96 k-points, bands at 4 k-points): 4.7 min on 16 vCPUs (Intel Xeon).", "Our DFT code, r²SCAN single point with band energies (16 atoms, 112 k-points, bands at 4 k-points): 5 s on 16 vCPUs (AMD EPYC).", "Our DFT code, r²SCAN DFPT permittivity and Born charges with their ground state (16 atoms, 45 k-points): 81 s on 16 vCPUs (AMD EPYC).", "Our DFT code, r²SCAN DFPT Γ-point phonons with their ground state (16 atoms, 45 k-points): 42 s on 16 vCPUs (Intel Xeon).", "pydefect, finite-size charge corrections, 15 runs: 1 to 2 s each on 4 vCPUs, summing to 27 s.", "Its runs, timed or not, include those on the perfect crystal, and the semilocal search for the defect's structures."]}}